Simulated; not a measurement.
{"formula": "Na2Mg2NiH6", "space_group": "Pnma", "property": "spin–orbit splittings at the band edges", "method": {"name": "r²SCAN with spin–orbit coupling", "program": "dft", "known_error": "In our tests on 11 semiconductors with no atom heavier than tellurium, r²SCAN's split-off energies were typically 5% under the measured ones (in Carrier and Wei, arXiv:cond-mat/0403409), while its gaps are usually too narrow, and its spin splittings have had only one test against measurement (Sakano et al., arXiv:1205.3005)."}, "notes": ["The bands, and so the gap, were made self-consistent with spin–orbit coupling, with no atom moved.", "The crystal has an inversion, which with time reversal keeps every level twofold, so no band's spins are split.", "Coordinates of k are in the reciprocal axes of the conventional cell.", "The remaining notes are on the crystal's structure and ground state.", "The gap in r²SCAN is typically 20 to 30% too narrow, by our tests."], "structure": {"cell": {"a": 11.311, "b": 8.36, "c": 5.345}, "sites": [["Na", "4c", 0.1063, 0.25, 0.0447], ["Na", "4c", 0.3287, 0.25, 0.5648], ["Mg", "8d", 0.1272, 0.5077, 0.5635], ["Ni", "4c", 0.4998, 0.25, 0.9443], ["H", "4c", 0.132, 0.25, 0.4731], ["H", "4c", 0.4088, 0.25, 0.1653], ["H", "8d", 0.0217, 0.6035, 0.2664], ["H", "8d", 0.2234, 0.4843, 0.8711]], "relaxed_in": "r²SCAN", "starting_structure": "a measured one from the Crystallography Open Database"}, "values": {"r²SCAN_gap_without_the_coupling_eV": 1.96, "r²SCAN_gap_with_the_coupling_eV": 1.96, "valence_top_at": "Γ", "conduction_bottom_at": "near k = (0, 0, 0.1)", "valence_spin_splitting_meV": 0, "valence_spin_splitting_coefficient_α_eV_Å": 0, "conduction_spin_splitting_meV": 0, "conduction_spin_splitting_coefficient_α_eV_Å": 0}, "ground_state": {"method": "r²SCAN", "program": "dft", "energy_above_hull_meV_per_atom": 0, "magnetic_order": "none"}, "notes_on_the_results": {"notes": ["Without the coupling, neither edge is a threefold level that lies clear of the other bands, so no split-off energy is given."]}, "run_times": {"this_property": ["r²SCAN+SOC single point with band energies (44 atoms, 24 k-points, with a search for the band edges over many further k-points): 20 s on 16 vCPUs (AMD EPYC)."]}}